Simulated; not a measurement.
{"property": "migration barrier of a dopant or an impurity", "host": "AlAs", "host_structure": "zinc-blende", "guest": "In", "defect": "interstitial In", "charge": 3, "unpaired_electrons": 0, "choice_of_charge": "A rough first look in r²SCAN tried the charges +3 and +1. This one was taken as the lowest of those over part of the gap. It needn't be the stable one at a given Fermi level.", "definition": "The highest point of the lowest path that was found on which the guest can travel without end in at least one direction, counted from the defect's lowest form (a form is a relaxed local minimum), at a fixed charge and spin. As for diffusion in equilibrium, the path needn't pass through that form, though a guest that starts there has to get out of it first. The guest may take a host atom's site while that atom stays beside it (within 3.3 Å for the lowest form, unless the path has a lower one, and about 4.7 Å on the way, or 0.3 Å more in the larger cell). It leaves out the energy to form the defect, and any trapping at others.", "method": "Plane-wave PAW DFT in our DFT code, on the host's r²SCAN lattice, with the supercell fixed and all atoms free. Forms were relaxed from many starts and joined by climbing-image elastic bands, in r²SCAN at 420 eV, in 64 sites with 2×2×2 k-points. The search then went on from its low forms and hops in 216 sites with one mean-value k-point. In all it took 88 relaxations and 42 bands in r²SCAN. r²SCAN's barrier is from single points on the deciding structures, at 520 eV with 2×2×2 k-points. HSE06's adds to each of those the change from r²SCAN to HSE06 in the 64-site cell, where both relaxed the forms and the bands. HSE06 had no search of its own. The barrier has no spin polarisation. Single points at 420 eV, with the searches' k-points, then tested the lowest form and the highest saddle against r²SCAN's triplet and, if that lay under 2.5 eV above, against a start with opposite spins. Warnings about magnetism can come from those. A charged cell has a uniform background, and no correction, which would nearly cancel in a barrier. There is no zero-point, thermal, spin–orbit or added dispersion term.", "known_errors": "Against measured barriers of interstitials, r²SCAN missed 13 in covalent semiconductors, mostly silicon, by 0.11 eV on average (at worst 0.75 too low); 5 of H, Li and He in TiO₂, SnO₂ and In₂O₃ by 0.42 eV on average (at worst 1.15 too low); and 10 loosely measured ones, most in nitrides, by 0.43 eV on average (at worst 1.15 too low). HSE06 did about as well. None was of a halogen or in HfO₂, ZrO₂ or Al₂O₃, and a measured barrier can include trapping or be along a harder direction. The search can miss a lower form or path. A second one, with other random starts and twice the effort, moved 3 of 97 barriers by over 0.1 eV. VASP, on the same structures, came within 0.02 eV of 18 r²SCAN barriers of closed-shell defects in hosts with a gap, on average, and 0.11 at worst.", "migration_barrier_eV": {"r2SCAN": 1.55, "HSE06": 1.52}, "r2SCAN_barrier_is_for_travel": "in all three dimensions", "directions": {"about": "These are r²SCAN's as relaxed, and those by extent count from form A. Directions and planes are in the conventional cell, and stand for their equivalents, which together may span more dimensions than one path does. All but the lowest had a lighter search, and so are upper bounds.", "r2SCAN_barriers_by_extent_of_travel_eV": {"in all three dimensions": 1.54}, "if_it_never_rests_on_a_host_site": {"r2SCAN_barrier_eV": 0.74, "from_a_form_whose_r2SCAN_energy_is_eV": 0.92, "which_is": "In between the sites. Nearest to the guest are 4 As at 2.58 Å and 6 Al at 3.02 to 3.03 Å."}}, "path": {"about": "Structures and energies here are r²SCAN's as relaxed, before the final single points, and energies count from form A. A letter stands for all of a form's copies by symmetry, and a hop may be taken either way. Up to five of the lowest forms are listed, with those on the path. Other atoms than those named may lie well off their sites.", "forms": {"A": {"r2SCAN_energy_eV": 0.0, "is": "In on a site of Al, with a displaced Al atom 3.1 Å from it. Nearest to the guest are 4 As at 2.56 to 2.74 Å and 1 Al at 3.06 Å."}, "B": {"r2SCAN_energy_eV": 0.83, "is": "In 0.3 Å from a site of Al, with a displaced Al atom 2.8 Å from it. Nearest to the guest are 4 As at 2.51 to 2.69 Å and 1 Al at 2.79 Å."}, "C": {"r2SCAN_energy_eV": 0.92, "is": "In between the sites. Nearest to the guest are 4 As at 2.58 Å and 6 Al at 3.02 to 3.03 Å."}, "D": {"r2SCAN_energy_eV": 1.1, "is": "In between the sites. Nearest to the guest are 4 Al at 2.73 to 2.74 Å and 6 As at 2.85 to 2.86 Å."}}, "hops": [{"hop": 1, "between": ["B", "A"], "largest_moves": "Al by 2.5 Å", "r2SCAN_energies_along_it_eV": [0.83, 0.93, 1.08, 0.88, 0.3, 0.0]}, {"hop": 2, "between": ["B", "D"], "largest_moves": "Al by 2.4 Å and In by 2.4 Å", "r2SCAN_energies_along_it_eV": [0.83, 0.99, 1.39, 1.54, 1.47, 1.31, 1.11], "is_the_highest": true}], "a_sequence_of_hops_that_repeats": [1, 2, 2, 1], "at_the_highest_saddle": "Nearest to the guest are 1 As at 2.53 Å, 2 As at 2.75 Å, 2 Al at 2.81 to 2.92 Å and 2 Al at 3.13 Å."}, "r2SCAN_as_relaxed_by_sites_in_the_supercell_eV": {"64": 1.57, "216": 1.54, "64, for the larger cell's form and saddle": 1.57}, "structures": {"about": "The cells are the host's r²SCAN ones. The atoms are those within 4.5 Å of the guest, in Å from it, as r²SCAN relaxed them. The saddle needn't lie beside the lowest form.", "space_group": "F-43m (216)", "conventional_cell_ang": [[5.678, 0.0, 0.0], [0.0, 5.678, 0.0], [0.0, 0.0, 5.678]], "supercell_ang": [[0.0, 0.0, 17.034], [17.034, 0.0, 0.0], [0.0, 17.034, 0.0]], "lowest_form": ["In 0.00 0.00 0.00", "As 1.55 1.31 -1.55", "As -1.55 1.30 1.55", "As -1.49 -1.76 -1.48", "As 1.48 -1.76 1.49", "Al 0.00 -3.06 0.01", "Al 0.00 2.66 -2.88", "Al 2.88 2.66 0.01", "Al -2.89 2.66 0.00", "Al 0.00 2.66 2.89", "Al 2.89 -0.24 -2.89", "Al -2.89 -0.24 2.89", "Al -2.93 -0.15 -2.93", "Al 2.93 -0.15 2.93", "Al -0.01 -3.11 -3.01", "Al 3.01 -3.11 0.01", "Al -3.01 -3.12 0.00", "Al 0.00 -3.11 3.02", "As -1.42 4.02 -1.42", "As 1.42 4.02 1.42"], "highest_saddle": ["In 0.00 0.00 0.00", "As 0.64 0.64 -2.36", "As -2.59 0.33 0.86", "As 0.33 -2.59 0.86", "Al -1.99 -1.99 0.05", "Al 1.99 1.99 -0.77", "Al -1.07 1.82 2.32", "Al 1.82 -1.07 2.32", "As 3.14 0.35 0.74", "As 0.35 3.14 0.74", "As 0.34 0.34 3.66", "Al 1.85 -1.13 -3.57", "Al -1.13 1.85 -3.57", "As -2.61 -2.61 -2.15", "Al -3.97 1.78 -0.71", "Al 1.78 -3.97 -0.71"]}, "warnings_in_any_run_including_those_set_aside": {"cutoff_below_recommended": "The cutoff of 420 eV is below the recommended 500 eV.", "neb_end_point": "The last end point is at least 0.231 eV higher than another geometry on the same side of the energy maximum, so the barrier from this end point is underestimated.", "lost_moment": "An atom or the cell lost its initial magnetic moment."}, "run_times": ["a first look at one charge, with several r²SCAN relaxations side by side, in our DFT code (65 atoms): 391 s on 16 vCPUs (AMD EPYC).", "a stretch of the search, which is many r²SCAN relaxations and elastic bands, in our DFT code, 3 runs (65 to 217 atoms): 5,030 to 6,022 s each on 16 vCPUs (AMD EPYC).", "r²SCAN single point, in our DFT code, 2 runs (65 atoms): 48 to 53 s each on 16 vCPUs (AMD EPYC).", "r²SCAN single point, at the higher cutoff and on the finer mesh, in our DFT code, 3 runs (217 atoms): 350 to 426 s each on 16 vCPUs (AMD EPYC).", "relaxations in r²SCAN and then in HSE06, in our DFT code (65 atoms): 226 s on 16 vCPUs (AMD EPYC).", "elastic bands in r²SCAN and then in HSE06, with their ends' relaxations, in our DFT code, 2 runs (65 atoms): 1,147 to 1,197 s each on 16 vCPUs (AMD EPYC).", "HSE06 single point, in our DFT code (65 atoms): 135 s on 16 vCPUs (AMD EPYC).", "r²SCAN single points that test a closed shell against spin-polarised states, in our DFT code (217 atoms): 744 s on 16 vCPUs (AMD EPYC).", "r²SCAN and HSE06 single points that test a closed shell against spin-polarised states, in our DFT code, 2 runs (65 atoms): 923 to 1,186 s each on 16 vCPUs (AMD EPYC)."]}